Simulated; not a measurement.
{"material": "amorphous Ga₀.₈Mg₀.₂O₁.₀₂N₀.₂₅ on 4H-SiC", "family": "amorphous insulators on GaN and silicon carbide", "design": {"channel": "4H-SiC", "host": "Ga", "guest": "Mg", "share": 0.2, "nitrogen": 0.2}, "what": "one periodic stack of amorphous Ga₀.₈Mg₀.₂O₁.₀₂N₀.₂₅ and 4H-SiC(0001), with two interfaces", "formula": "Ga44Mg11C120H24N16O65Si120", "method": "Quenched from the melt with the learned potential PET-MAD, and partly relaxed in r²SCAN with the channel's inner planes held. The barriers use this stack's line-up, HSE06 edges for the channel, and dielectric-dependent PBE0 edges for the vibrating glass. The channel is two mirrored halves, whose backs are capped with hydrogen and face each other across a gap.", "check_against_measurements": {"summary": "Barriers for holes were compared with 18 photoemission values from three groups, mostly of simple oxides on GaN. A change of insulator within one group's values was 0.63 eV off, against 1.03 eV for predicting no change, but among the metal oxides alone it was hardly better than predicting no change. Barriers for electrons failed the same check (1.6 eV off, no better than no change), and oxynitrides, the interface's own dipole and the other properties are unchecked.", "properties": {"barrier for holes": {"bar": "missed, with an error in a change of 0.63 eV, where 0.5 was allowed and predicting no change gives 1.03", "least_change_taken_as_resolved": "0.65 eV"}}, "failed": {"barrier for electrons": "an error in a change of 1.63 eV, against a bar of 0.50 and 1.60 for predicting no change"}}, "known_limit": "Against 12 measured cases on GaN and SiC, ten of this method's conduction edges were within about 0.8 eV, as often high as low. MgO's was about 3 eV too low, and that of an oxide of Al and Ti 1.5 eV too high. So a change in the barrier for electrons between insulators was no better than predicting none.", "caveats": ["By our own rule, a cell is partly crystallised if its cations' strongest Bragg peak is over half a perfect crystal's. Glassy ones have 0.15 to 0.4 of it, and some lie between.", "The hybrid's gaps of these glasses can miss those of real films by about 2 eV either way. Silica's is 9.9 eV against a measured 8.9 (Afanas'ev and Stesmans, 2000), and MgO's barriers on GaN are 2.3 eV for holes and 0.1 for electrons, against a measured 1.2 and 2.8 (Supardan and colleagues, 2019)."], "quench_ps": 13.8, "partly_crystallised": false, "strongest_bragg_peak_of_the_cations": 0.266, "barriers_ev": {"electrons": -1.046, "holes": 1.897}, "r2scan_gap_at_one_k_point_ev": 1.802, "largest_force_left_ev_angstrom": 0.056, "structure_from_learned_potential": {"lattice_angstrom": [[9.228, 5.328, 0.0], [-9.228, 5.328, 0.0], [0.0, 0.0, 46.179]], "sites_fractional": [["Si", 0.999, 0.5063, 0.5931], ["Si", 0.1605, 0.8393, 0.5934], ["Si", 0.0002, 0.0049, 0.5947], ["Si", 0.1694, 0.3406, 0.5934], ["Si", 0.332, 0.6743, 0.5925], ["Si", 0.3344, 0.1755, 0.5954], ["Si", 0.5026, 0.507, 0.5943], ["Si", 0.6671, 0.8411, 0.593], ["Si", 0.4982, 0.0062, 0.5912], ["Si", 0.669, 0.3419, 0.5961], ["Si", 0.832, 0.6721, 0.5944], ["Si", 0.8348, 0.1722, 0.5917], ["C", 0.1655, 0.6722, 0.5794], ["C", 0.3316, 0.0066, 0.5802], ["C", 0.1674, 0.1728, 0.5804], ["C", 0.3352, 0.5073, 0.5804], ["C", 0.4992, 0.8384, 0.5793], ["C", 0.5015, 0.3396, 0.5808], ["C", 0.6664, 0.6726, 0.5806], ["C", 0.8337, 0.0049, 0.5793], ["C", 0.6671, 0.1728, 0.5802], ["C", 0.8336, 0.5064, 0.5802], ["C", 0.9957, 0.8374, 0.5798], ["C", 0.0018, 0.3395, 0.5799], ["Si", 0.1661, 0.6675, 0.5388], ["Si", 0.3327, 0.0015, 0.5391], ["Si", 0.1669, 0.1676, 0.5394], ["Si", 0.3337, 0.5008, 0.5391], ["Si", 0.4997, 0.8338, 0.5385], ["Si", 0.5003, 0.3343, 0.5397], ["Si", 0.6668, 0.6674, 0.5392], ["Si", 0.8336, 0.0005, 0.5388], ["Si", 0.6666, 0.1681, 0.539], ["Si", 0.8332, 0.5013, 0.5393], ["Si", 0.999, 0.8338, 0.5391], ["Si", 0.0005, 0.3342, 0.5388], ["C", 0.1667, 0.5, 0.5254], ["C", 0.3333, 0.8333, 0.5254], ["C", 0.1667, 1.0, 0.5254], ["C", 0.3333, 0.3333, 0.5254], ["C", 0.5, 0.6667, 0.5254], ["C", 0.5, 0.1667, 0.5254], ["C", 0.6667, 0.5, 0.5254], ["C", 0.8333, 0.8333, 0.5254], ["C", 0.6667, 1.0, 0.5254], ["C", 0.8333, 0.3333, 0.5254], ["C", 0.0, 0.6667, 0.5254], ["C", 0.0, 0.1667, 0.5254], ["Si", 0.1667, 0.5, 0.4844], ["Si", 0.3333, 0.8333, 0.4844], ["Si", 0.1667, 1.0, 0.4844], ["Si", 0.3333, 0.3333, 0.4844], ["Si", 0.5, 0.6667, 0.4844], ["Si", 0.5, 0.1667, 0.4844], ["Si", 0.6667, 0.5, 0.4844], ["Si", 0.8333, 0.8333, 0.4844], ["Si", 0.6667, 1.0, 0.4844], ["Si", 0.8333, 0.3333, 0.4844], ["Si", 0.0, 0.6667, 0.4844], ["Si", 0.0, 0.1667, 0.4844], ["C", 0.1667, 0.6667, 0.4707], ["C", 0.3333, 0.0, 0.4707], ["C", 0.1667, 0.1667, 0.4707], ["C", 0.3333, 0.5, 0.4707], ["C", 0.5, 0.8333, 0.4707], ["C", 0.5, 0.3333, 0.4707], ["C", 0.6667, 0.6667, 0.4707], ["C", 0.8333, 0.0, 0.4707], ["C", 0.6667, 0.1667, 0.4707], ["C", 0.8333, 0.5, 0.4707], ["C", 0.0, 0.8333, 0.4707], ["C", 0.0, 0.3333, 0.4707], ["Si", 0.1667, 0.6667, 0.4299], ["Si", 0.3333, 0.0, 0.4299], ["Si", 0.1667, 0.1667, 0.4299], ["Si", 0.3333, 0.5, 0.4299], ["Si", 0.5, 0.8333, 0.4299], ["Si", 0.5, 0.3333, 0.4299], ["Si", 0.6667, 0.6667, 0.4299], ["Si", 0.8333, 0.0, 0.4299], ["Si", 0.6667, 0.1667, 0.4299], ["Si", 0.8333, 0.5, 0.4299], ["Si", 0.0, 0.8333, 0.4299], ["Si", 0.0, 0.3333, 0.4299], ["C", 1.0, 0.5, 0.4164], ["C", 0.1667, 0.8333, 0.4164], ["C", 0.0, 0.0, 0.4164], ["C", 0.1667, 0.3333, 0.4164], ["C", 0.3333, 0.6667, 0.4164], ["C", 0.3333, 0.1667, 0.4164], ["C", 0.5, 0.5, 0.4164], ["C", 0.6667, 0.8333, 0.4164], ["C", 0.5, 1.0, 0.4164], ["C", 0.6667, 0.3333, 0.4164], ["C", 0.8333, 0.6667, 0.4164], ["C", 0.8333, 0.1667, 0.4164], ["Si", 1.0, 0.5, 0.3753], ["Si", 0.1667, 0.8333, 0.3753], ["Si", 0.0, 0.0, 0.3753], ["Si", 0.1667, 0.3333, 0.3753], ["Si", 0.3333, 0.6667, 0.3753], ["Si", 0.3333, 0.1667, 0.3753], ["Si", 0.5, 0.5, 0.3753], ["Si", 0.6667, 0.8333, 0.3753], ["Si", 0.5, 1.0, 0.3753], ["Si", 0.6667, 0.3333, 0.3753], ["Si", 0.8333, 0.6667, 0.3753], ["Si", 0.8333, 0.1667, 0.3753], ["C", 0.1667, 0.6667, 0.3617], ["C", 0.3333, 0.0, 0.3617], ["C", 0.1667, 0.1667, 0.3617], ["C", 0.3333, 0.5, 0.3617], ["C", 0.5, 0.8333, 0.3617], ["C", 0.5, 0.3333, 0.3617], ["C", 0.6667, 0.6667, 0.3617], ["C", 0.8333, 0.0, 0.3617], ["C", 0.6667, 0.1667, 0.3617], ["C", 0.8333, 0.5, 0.3617], ["C", 0.0, 0.8333, 0.3617], ["C", 0.0, 0.3333, 0.3617], ["H", 0.1667, 0.6667, 0.3385], ["H", 0.3333, 0.0, 0.3385], ["H", 0.1667, 0.1667, 0.3385], ["H", 0.3333, 0.5, 0.3385], ["H", 0.5, 0.8333, 0.3385], ["H", 0.5, 0.3333, 0.3385], ["H", 0.6667, 0.6667, 0.3385], ["H", 0.8333, 0.0, 0.3385], ["H", 0.6667, 0.1667, 0.3385], ["H", 0.8333, 0.5, 0.3385], ["H", 0.0, 0.8333, 0.3385], ["H", 0.0, 0.3333, 0.3385], ["Si", 0.0013, 0.5, 0.0004], ["Si", 0.1694, 0.8352, 0.9987], ["Si", 0.0003, 0.002, 0.9992], ["Si", 0.1692, 0.3356, 0.0007], ["Si", 0.3367, 0.6676, 0.0011], ["Si", 0.3366, 0.1686, 0.9987], ["Si", 0.502, 0.5001, 0.0001], ["Si", 0.6679, 0.8337, 0.0009], ["Si", 0.5039, 0.001, 0.9998], ["Si", 0.6686, 0.3327, 0.0005], ["Si", 0.8364, 0.6646, 0.9986], ["Si", 0.8372, 0.1703, 0.0007], ["C", 0.1684, 0.6667, 0.0135], ["C", 0.3371, 0.0022, 0.0128], ["C", 0.1682, 0.1673, 0.013], ["C", 0.3358, 0.501, 0.014], ["C", 0.5016, 0.8342, 0.014], ["C", 0.5026, 0.3342, 0.0136], ["C", 0.6696, 0.6673, 0.013], ["C", 0.8345, 0.0017, 0.0135], ["C", 0.6691, 0.167, 0.0138], ["C", 0.8351, 0.4994, 0.0138], ["C", 0.0009, 0.835, 0.0125], ["C", 0.0026, 0.3347, 0.0141], ["Si", 0.1668, 0.6667, 0.0544], ["Si", 0.3339, 0.0005, 0.0539], ["Si", 0.167, 0.1664, 0.0541], ["Si", 0.3337, 0.5, 0.0547], ["Si", 0.5, 0.8336, 0.0548], ["Si", 0.5003, 0.3333, 0.0544], ["Si", 0.6674, 0.6666, 0.0542], ["Si", 0.8337, 0.0003, 0.0545], ["Si", 0.6668, 0.1667, 0.0547], ["Si", 0.8336, 0.5002, 0.0545], ["Si", 0.0001, 0.8337, 0.0538], ["Si", 0.0004, 0.3336, 0.0548], ["C", 0.1667, 0.5, 0.068], ["C", 0.3333, 0.8333, 0.068], ["C", 0.1667, 1.0, 0.068], ["C", 0.3333, 0.3333, 0.068], ["C", 0.5, 0.6667, 0.068], ["C", 0.5, 0.1667, 0.068], ["C", 0.6667, 0.5, 0.068], ["C", 0.8333, 0.8333, 0.068], ["C", 0.6667, 1.0, 0.068], ["C", 0.8333, 0.3333, 0.068], ["C", 0.0, 0.6667, 0.068], ["C", 0.0, 0.1667, 0.068], ["Si", 0.1667, 0.5, 0.109], ["Si", 0.3333, 0.8333, 0.109], ["Si", 0.1667, 1.0, 0.109], ["Si", 0.3333, 0.3333, 0.109], ["Si", 0.5, 0.6667, 0.109], ["Si", 0.5, 0.1667, 0.109], ["Si", 0.6667, 0.5, 0.109], ["Si", 0.8333, 0.8333, 0.109], ["Si", 0.6667, 1.0, 0.109], ["Si", 0.8333, 0.3333, 0.109], ["Si", 0.0, 0.6667, 0.109], ["Si", 0.0, 0.1667, 0.109], ["C", 0.1667, 0.6667, 0.1227], ["C", 0.3333, 0.0, 0.1227], ["C", 0.1667, 0.1667, 0.1227], ["C", 0.3333, 0.5, 0.1227], ["C", 0.5, 0.8333, 0.1227], ["C", 0.5, 0.3333, 0.1227], ["C", 0.6667, 0.6667, 0.1227], ["C", 0.8333, 0.0, 0.1227], ["C", 0.6667, 0.1667, 0.1227], ["C", 0.8333, 0.5, 0.1227], ["C", 0.0, 0.8333, 0.1227], ["C", 0.0, 0.3333, 0.1227], ["Si", 0.1667, 0.6667, 0.1636], ["Si", 0.3333, 0.0, 0.1636], ["Si", 0.1667, 0.1667, 0.1636], ["Si", 0.3333, 0.5, 0.1636], ["Si", 0.5, 0.8333, 0.1636], ["Si", 0.5, 0.3333, 0.1636], ["Si", 0.6667, 0.6667, 0.1636], ["Si", 0.8333, 0.0, 0.1636], ["Si", 0.6667, 0.1667, 0.1636], ["Si", 0.8333, 0.5, 0.1636], ["Si", 0.0, 0.8333, 0.1636], ["Si", 0.0, 0.3333, 0.1636], ["C", 1.0, 0.5, 0.1771], ["C", 0.1667, 0.8333, 0.1771], ["C", 0.0, 0.0, 0.1771], ["C", 0.1667, 0.3333, 0.1771], ["C", 0.3333, 0.6667, 0.1771], ["C", 0.3333, 0.1667, 0.1771], ["C", 0.5, 0.5, 0.1771], ["C", 0.6667, 0.8333, 0.1771], ["C", 0.5, 1.0, 0.1771], ["C", 0.6667, 0.3333, 0.1771], ["C", 0.8333, 0.6667, 0.1771], ["C", 0.8333, 0.1667, 0.1771], ["Si", 1.0, 0.5, 0.2181], ["Si", 0.1667, 0.8333, 0.2181], ["Si", 0.0, 0.0, 0.2181], ["Si", 0.1667, 0.3333, 0.2181], ["Si", 0.3333, 0.6667, 0.2181], ["Si", 0.3333, 0.1667, 0.2181], ["Si", 0.5, 0.5, 0.2181], ["Si", 0.6667, 0.8333, 0.2181], ["Si", 0.5, 1.0, 0.2181], ["Si", 0.6667, 0.3333, 0.2181], ["Si", 0.8333, 0.6667, 0.2181], ["Si", 0.8333, 0.1667, 0.2181], ["C", 0.1667, 0.6667, 0.2318], ["C", 0.3333, 0.0, 0.2318], ["C", 0.1667, 0.1667, 0.2318], ["C", 0.3333, 0.5, 0.2318], ["C", 0.5, 0.8333, 0.2318], ["C", 0.5, 0.3333, 0.2318], ["C", 0.6667, 0.6667, 0.2318], ["C", 0.8333, 0.0, 0.2318], ["C", 0.6667, 0.1667, 0.2318], ["C", 0.8333, 0.5, 0.2318], ["C", 0.0, 0.8333, 0.2318], ["C", 0.0, 0.3333, 0.2318], ["H", 0.1667, 0.6667, 0.2549], ["H", 0.3333, 0.0, 0.2549], ["H", 0.1667, 0.1667, 0.2549], ["H", 0.3333, 0.5, 0.2549], ["H", 0.5, 0.8333, 0.2549], ["H", 0.5, 0.3333, 0.2549], ["H", 0.6667, 0.6667, 0.2549], ["H", 0.8333, 0.0, 0.2549], ["H", 0.6667, 0.1667, 0.2549], ["H", 0.8333, 0.5, 0.2549], ["H", 0.0, 0.8333, 0.2549], ["H", 0.0, 0.3333, 0.2549], ["O", 0.997, 0.09, 0.7859], ["N", 0.7549, 0.1791, 0.8609], ["Ga", 0.6724, 0.2246, 0.827], ["Ga", 0.9084, 0.3391, 0.765], ["Mg", 0.4655, 0.6628, 0.8744], ["Mg", 0.6592, 0.6937, 0.6554], ["Mg", 0.316, 0.9051, 0.7567], ["O", 0.2833, 0.3002, 0.7477], ["Ga", 0.6377, 0.6018, 0.771], ["O", 0.0648, 0.2339, 0.8417], ["Mg", 0.1351, 0.5895, 0.8811], ["Ga", 0.6789, 0.1643, 0.9419], ["O", 0.1858, 0.9966, 0.9137], ["O", 0.3764, 0.8033, 0.7848], ["O", 0.6854, 0.3549, 0.6303], ["N", 0.4669, 0.6045, 0.7474], ["O", 0.6401, 0.3502, 0.8515], ["N", 0.6589, 0.0183, 0.6838], ["O", 0.828, 0.3786, 0.691], ["Mg", 0.6407, 0.1201, 0.7206], ["Ga", 0.6571, 0.8235, 0.8192], ["O", 0.3395, 0.1792, 0.9637], ["Ga", 0.4537, 0.2701, 0.7539], ["O", 0.4823, 0.9134, 0.7333], ["Ga", 0.2709, 0.4631, 0.7609], ["O", 0.5641, 0.2513, 0.7254], ["O", 0.0801, 0.3956, 0.7402], ["Mg", 0.7525, 0.0002, 0.878], ["O", 0.3354, 0.3502, 0.9184], ["O", 0.3233, 0.8384, 0.683], ["O", 0.8455, 0.1836, 0.9644], ["O", 0.6667, 0.8395, 0.9651], ["Ga", 0.4959, 0.8441, 0.696], ["Ga", 0.1732, 0.8904, 0.8497], ["O", 0.6932, 0.9986, 0.9203], ["O", 0.4915, 0.4923, 0.9648], ["O", 0.7975, 0.609, 0.8229], ["O", 0.9863, 0.4915, 0.8523], ["N", 0.8324, 0.7323, 0.7566], ["O", 0.8355, 0.6477, 0.9638], ["O", 0.576, 0.6349, 0.8079], ["O", 0.4961, 0.9975, 0.6278], ["N", 0.8398, 0.8317, 0.9099], ["N", 0.1635, 0.0173, 0.8258], ["Ga", 0.4845, 0.5416, 0.7075], ["Ga", 0.9087, 0.5257, 0.8189], ["N", 0.1527, 0.8433, 0.6298], ["Mg", 0.5049, 0.3336, 0.9395], ["Ga", 0.9873, 0.3645, 0.7021], ["O", 0.392, 0.3347, 0.8262], ["O", 0.0196, 0.6512, 0.9157], ["Ga", 0.9661, 0.6673, 0.7582], ["O", 0.733, 0.8886, 0.7273], ["Ga", 0.3163, 0.858, 0.6441], ["Ga", 0.0107, 0.1724, 0.6467], ["Ga", 0.6985, 0.2931, 0.8861], ["O", 0.5411, 0.1728, 0.9143], ["Ga", 0.831, 0.0124, 0.6949], ["Mg", 0.1749, 0.1529, 0.938], ["O", 0.8326, 0.3354, 0.9196], ["Ga", 0.5156, 0.798, 0.7598], ["O", 0.6601, 0.85, 0.6287], ["Ga", 0.8266, 0.9436, 0.9395], ["O", 0.2483, 0.7602, 0.8395], ["O", 0.9934, 0.0157, 0.9633], ["O", 0.0029, 0.5049, 0.629], ["O", 0.6679, 0.3224, 0.9647], ["Ga", 0.3513, 0.3525, 0.6485], ["Ga", 0.5147, 0.8374, 0.9387], ["Ga", 0.725, 0.4318, 0.7162], ["Ga", 0.1664, 0.5157, 0.6465], ["O", 0.8634, 0.4715, 0.7466], ["O", 0.847, 0.8536, 0.6802], ["Ga", 0.7993, 0.7503, 0.7164], ["N", 0.3166, 0.0905, 0.7708], ["O", 0.6798, 0.9111, 0.7838], ["Ga", 0.9365, 0.3027, 0.8413], ["Ga", 0.8484, 0.0114, 0.7574], ["O", 0.5041, 0.5161, 0.6304], ["Ga", 0.2571, 0.404, 0.8302], ["O", 0.1746, 0.5021, 0.9203], ["O", 0.4888, 0.0836, 0.8166], ["O", 0.3498, 0.6697, 0.9648], ["N", 0.67, 0.5608, 0.7005], ["O", 0.8077, 0.1624, 0.7461], ["Mg", 0.1632, 0.2347, 0.7109], ["Ga", 0.2234, 0.6549, 0.804], ["Ga", 0.3597, 0.9991, 0.9089], ["O", 0.1694, 0.346, 0.9649], ["Ga", 0.6677, 0.0204, 0.6447], ["Mg", 0.1843, 0.6835, 0.942], ["N", 0.1756, 0.3515, 0.6321], ["Ga", 0.3464, 0.1465, 0.8117], ["O", 0.8368, 0.1675, 0.6279], ["N", 0.9982, 0.0059, 0.6314], ["N", 0.2092, 0.4761, 0.7979], ["O", 0.558, 0.8542, 0.8507], ["O", 0.0371, 0.2108, 0.9133], ["O", 0.3401, 0.3701, 0.6881], ["Ga", 0.0079, 0.336, 0.9393], ["Ga", 0.3507, 0.508, 0.942], ["Ga", 0.0168, 0.0574, 0.8246], ["O", 0.8359, 0.9169, 0.8407], ["O", 0.0258, 0.05, 0.7321], ["O", 0.9989, 0.4929, 0.9642], ["O", 0.3216, 0.683, 0.6291], ["N", 0.9907, 0.2003, 0.6861], ["O", 0.5012, 0.6867, 0.6827], ["Ga", 0.1353, 0.7105, 0.6976], ["O", 0.1383, 0.7589, 0.736], ["Ga", 0.9922, 0.8423, 0.6507], ["O", 0.3564, 0.9926, 0.8687], ["Ga", 0.1476, 0.0982, 0.7629], ["Mg", 0.8419, 0.5017, 0.6546], ["Ga", 0.6713, 0.6416, 0.9073], ["Ga", 0.1992, 0.3584, 0.8938], ["Ga", 0.013, 0.8224, 0.9102], ["O", 0.9822, 0.7021, 0.6791], ["O", 0.3607, 0.8286, 0.9165], ["O", 0.8263, 0.6757, 0.6307], ["N", 0.2682, 0.4987, 0.8652], ["Ga", 0.8271, 0.7372, 0.8539], ["O", 0.5817, 0.4114, 0.7775], ["N", 0.8485, 0.3305, 0.8048], ["O", 0.1737, 0.8287, 0.9645], ["Ga", 0.8509, 0.5164, 0.9385], ["O", 0.139, 0.5391, 0.6852], ["O", 0.0035, 0.7798, 0.8686], ["O", 0.0514, 0.6542, 0.7932], ["Ga", 0.4378, 0.9258, 0.8414], ["O", 0.5271, 0.0022, 0.964], ["O", 0.3408, 0.1941, 0.6306], ["N", 0.6339, 0.6279, 0.8664], ["O", 0.6847, 0.4776, 0.9159], ["Ga", 0.5871, 0.487, 0.8355], ["O", 0.5046, 0.6684, 0.9179]]}, "structure_after_r2scan": {"lattice_angstrom": [[9.228, 5.328, 0.0], [-9.228, 5.328, 0.0], [0.0, 0.0, 46.179]], "sites_fractional": [["Si", 0.998, 0.5031, 0.5931], ["Si", 0.1601, 0.8363, 0.5936], ["Si", 0.9992, 0.0008, 0.5946], ["Si", 0.1676, 0.3364, 0.5932], ["Si", 0.3309, 0.6707, 0.5924], ["Si", 0.3339, 0.1722, 0.5949], ["Si", 0.5009, 0.5031, 0.594], ["Si", 0.6658, 0.8375, 0.5929], ["Si", 0.4972, 0.0029, 0.5916], ["Si", 0.6678, 0.3383, 0.5959], ["Si", 0.8309, 0.6683, 0.594], ["Si", 0.8329, 0.1686, 0.592], ["C", 0.1648, 0.6695, 0.5795], ["C", 0.3312, 0.0035, 0.5803], ["C", 0.1662, 0.1693, 0.5803], ["C", 0.3338, 0.5039, 0.5804], ["C", 0.4982, 0.8356, 0.5794], ["C", 0.5009, 0.3368, 0.5805], ["C", 0.6654, 0.6696, 0.5805], ["C", 0.833, 0.0022, 0.5794], ["C", 0.6656, 0.1695, 0.5804], ["C", 0.8328, 0.5033, 0.5802], ["C", 0.9953, 0.8343, 0.5798], ["C", 0.0, 0.3361, 0.58], ["Si", 0.166, 0.6671, 0.5389], ["Si", 0.3328, 0.001, 0.5392], ["Si", 0.1666, 0.167, 0.5394], ["Si", 0.3334, 0.5003, 0.5391], ["Si", 0.4995, 0.8334, 0.5386], ["Si", 0.5003, 0.3339, 0.5396], ["Si", 0.6666, 0.6669, 0.5392], ["Si", 0.8335, 0.0, 0.5389], ["Si", 0.6663, 0.1673, 0.5391], ["Si", 0.8332, 0.5008, 0.5393], ["Si", 0.999, 0.8333, 0.5391], ["Si", 0.0001, 0.3336, 0.5389], ["C", 0.1667, 0.5, 0.5254], ["C", 0.3333, 0.8333, 0.5254], ["C", 0.1667, 1.0, 0.5254], ["C", 0.3333, 0.3333, 0.5254], ["C", 0.5, 0.6667, 0.5254], ["C", 0.5, 0.1667, 0.5254], ["C", 0.6667, 0.5, 0.5254], ["C", 0.8333, 0.8333, 0.5254], ["C", 0.6667, 1.0, 0.5254], ["C", 0.8333, 0.3333, 0.5254], ["C", 0.0, 0.6667, 0.5254], ["C", 0.0, 0.1667, 0.5254], ["Si", 0.1667, 0.5, 0.4844], ["Si", 0.3333, 0.8333, 0.4844], ["Si", 0.1667, 1.0, 0.4844], ["Si", 0.3333, 0.3333, 0.4844], ["Si", 0.5, 0.6667, 0.4844], ["Si", 0.5, 0.1667, 0.4844], ["Si", 0.6667, 0.5, 0.4844], ["Si", 0.8333, 0.8333, 0.4844], ["Si", 0.6667, 1.0, 0.4844], ["Si", 0.8333, 0.3333, 0.4844], ["Si", 0.0, 0.6667, 0.4844], ["Si", 0.0, 0.1667, 0.4844], ["C", 0.1667, 0.6667, 0.4707], ["C", 0.3333, 0.0, 0.4707], ["C", 0.1667, 0.1667, 0.4707], ["C", 0.3333, 0.5, 0.4707], ["C", 0.5, 0.8333, 0.4707], ["C", 0.5, 0.3333, 0.4707], ["C", 0.6667, 0.6667, 0.4707], ["C", 0.8333, 0.0, 0.4707], ["C", 0.6667, 0.1667, 0.4707], ["C", 0.8333, 0.5, 0.4707], ["C", 0.0, 0.8333, 0.4707], ["C", 0.0, 0.3333, 0.4707], ["Si", 0.1667, 0.6667, 0.4299], ["Si", 0.3333, 0.0, 0.4299], ["Si", 0.1667, 0.1667, 0.4299], ["Si", 0.3333, 0.5, 0.4299], ["Si", 0.5, 0.8333, 0.4299], ["Si", 0.5, 0.3333, 0.4299], ["Si", 0.6667, 0.6667, 0.4299], ["Si", 0.8333, 0.0, 0.4299], ["Si", 0.6667, 0.1667, 0.4299], ["Si", 0.8333, 0.5, 0.4299], ["Si", 0.0, 0.8333, 0.4299], ["Si", 0.0, 0.3333, 0.4299], ["C", 1.0, 0.5, 0.4164], ["C", 0.1667, 0.8333, 0.4164], ["C", 0.0, 0.0, 0.4164], ["C", 0.1667, 0.3333, 0.4164], ["C", 0.3333, 0.6667, 0.4164], ["C", 0.3333, 0.1667, 0.4164], ["C", 0.5, 0.5, 0.4164], ["C", 0.6667, 0.8333, 0.4164], ["C", 0.5, 1.0, 0.4164], ["C", 0.6667, 0.3333, 0.4164], ["C", 0.8333, 0.6667, 0.4164], ["C", 0.8333, 0.1667, 0.4164], ["Si", 1.0, 0.5, 0.3753], ["Si", 0.1667, 0.8333, 0.3753], ["Si", 0.0, 0.0, 0.3753], ["Si", 0.1667, 0.3333, 0.3753], ["Si", 0.3333, 0.6667, 0.3753], ["Si", 0.3333, 0.1667, 0.3753], ["Si", 0.5, 0.5, 0.3753], ["Si", 0.6667, 0.8333, 0.3753], ["Si", 0.5, 1.0, 0.3753], ["Si", 0.6667, 0.3333, 0.3753], ["Si", 0.8333, 0.6667, 0.3753], ["Si", 0.8333, 0.1667, 0.3753], ["C", 0.1667, 0.6667, 0.3617], ["C", 0.3333, 0.0, 0.3617], ["C", 0.1667, 0.1667, 0.3617], ["C", 0.3333, 0.5, 0.3617], ["C", 0.5, 0.8333, 0.3617], ["C", 0.5, 0.3333, 0.3617], ["C", 0.6667, 0.6667, 0.3617], ["C", 0.8333, 0.0, 0.3617], ["C", 0.6667, 0.1667, 0.3617], ["C", 0.8333, 0.5, 0.3617], ["C", 0.0, 0.8333, 0.3617], ["C", 0.0, 0.3333, 0.3617], ["H", 0.1667, 0.6667, 0.3385], ["H", 0.3333, 0.0, 0.3385], ["H", 0.1667, 0.1667, 0.3385], ["H", 0.3333, 0.5, 0.3385], ["H", 0.5, 0.8333, 0.3385], ["H", 0.5, 0.3333, 0.3385], ["H", 0.6667, 0.6667, 0.3385], ["H", 0.8333, 0.0, 0.3385], ["H", 0.6667, 0.1667, 0.3385], ["H", 0.8333, 0.5, 0.3385], ["H", 0.0, 0.8333, 0.3385], ["H", 0.0, 0.3333, 0.3385], ["Si", 0.9992, 0.4952, 0.0004], ["Si", 0.1683, 0.8309, 0.9984], ["Si", 0.9985, 0.9972, 0.9994], ["Si", 0.1674, 0.3314, 0.0007], ["Si", 0.3349, 0.663, 0.001], ["Si", 0.335, 0.1639, 0.9988], ["Si", 0.5004, 0.4959, 0.0002], ["Si", 0.6661, 0.8289, 0.0009], ["Si", 0.5017, 0.9963, 0.0], ["Si", 0.667, 0.3285, 0.0005], ["Si", 0.835, 0.661, 0.9986], ["Si", 0.8355, 0.1654, 0.0008], ["C", 0.1669, 0.6626, 0.0132], ["C", 0.3354, 0.9981, 0.0128], ["C", 0.1668, 0.1636, 0.0128], ["C", 0.3343, 0.4971, 0.014], ["C", 0.4999, 0.8299, 0.0138], ["C", 0.5013, 0.3303, 0.0135], ["C", 0.6683, 0.6634, 0.013], ["C", 0.8329, 0.9974, 0.0134], ["C", 0.6677, 0.163, 0.0137], ["C", 0.8337, 0.4957, 0.0137], ["C", 0.0002, 0.8313, 0.0124], ["C", 0.0009, 0.3306, 0.014], ["Si", 0.1665, 0.6659, 0.0542], ["Si", 0.3337, 0.9998, 0.0539], ["Si", 0.1667, 0.1657, 0.0541], ["Si", 0.3334, 0.4994, 0.0547], ["Si", 0.4996, 0.8327, 0.0547], ["Si", 0.5002, 0.3327, 0.0543], ["Si", 0.6672, 0.6659, 0.0542], ["Si", 0.8333, 0.9995, 0.0545], ["Si", 0.6666, 0.166, 0.0546], ["Si", 0.8334, 0.4994, 0.0544], ["Si", 0.0, 0.8331, 0.0537], ["Si", 0.0001, 0.333, 0.0548], ["C", 0.1667, 0.5, 0.068], ["C", 0.3333, 0.8333, 0.068], ["C", 0.1667, 1.0, 0.068], ["C", 0.3333, 0.3333, 0.068], ["C", 0.5, 0.6667, 0.068], ["C", 0.5, 0.1667, 0.068], ["C", 0.6667, 0.5, 0.068], ["C", 0.8333, 0.8333, 0.068], ["C", 0.6667, 1.0, 0.068], ["C", 0.8333, 0.3333, 0.068], ["C", 0.0, 0.6667, 0.068], ["C", 0.0, 0.1667, 0.068], ["Si", 0.1667, 0.5, 0.109], ["Si", 0.3333, 0.8333, 0.109], ["Si", 0.1667, 1.0, 0.109], ["Si", 0.3333, 0.3333, 0.109], ["Si", 0.5, 0.6667, 0.109], ["Si", 0.5, 0.1667, 0.109], ["Si", 0.6667, 0.5, 0.109], ["Si", 0.8333, 0.8333, 0.109], ["Si", 0.6667, 1.0, 0.109], ["Si", 0.8333, 0.3333, 0.109], ["Si", 0.0, 0.6667, 0.109], ["Si", 0.0, 0.1667, 0.109], ["C", 0.1667, 0.6667, 0.1227], ["C", 0.3333, 0.0, 0.1227], ["C", 0.1667, 0.1667, 0.1227], ["C", 0.3333, 0.5, 0.1227], ["C", 0.5, 0.8333, 0.1227], ["C", 0.5, 0.3333, 0.1227], ["C", 0.6667, 0.6667, 0.1227], ["C", 0.8333, 0.0, 0.1227], ["C", 0.6667, 0.1667, 0.1227], ["C", 0.8333, 0.5, 0.1227], ["C", 0.0, 0.8333, 0.1227], ["C", 0.0, 0.3333, 0.1227], ["Si", 0.1667, 0.6667, 0.1636], ["Si", 0.3333, 0.0, 0.1636], ["Si", 0.1667, 0.1667, 0.1636], ["Si", 0.3333, 0.5, 0.1636], ["Si", 0.5, 0.8333, 0.1636], ["Si", 0.5, 0.3333, 0.1636], ["Si", 0.6667, 0.6667, 0.1636], ["Si", 0.8333, 0.0, 0.1636], ["Si", 0.6667, 0.1667, 0.1636], ["Si", 0.8333, 0.5, 0.1636], ["Si", 0.0, 0.8333, 0.1636], ["Si", 0.0, 0.3333, 0.1636], ["C", 1.0, 0.5, 0.1771], ["C", 0.1667, 0.8333, 0.1771], ["C", 0.0, 0.0, 0.1771], ["C", 0.1667, 0.3333, 0.1771], ["C", 0.3333, 0.6667, 0.1771], ["C", 0.3333, 0.1667, 0.1771], ["C", 0.5, 0.5, 0.1771], ["C", 0.6667, 0.8333, 0.1771], ["C", 0.5, 1.0, 0.1771], ["C", 0.6667, 0.3333, 0.1771], ["C", 0.8333, 0.6667, 0.1771], ["C", 0.8333, 0.1667, 0.1771], ["Si", 1.0, 0.5, 0.2181], ["Si", 0.1667, 0.8333, 0.2181], ["Si", 0.0, 0.0, 0.2181], ["Si", 0.1667, 0.3333, 0.2181], ["Si", 0.3333, 0.6667, 0.2181], ["Si", 0.3333, 0.1667, 0.2181], ["Si", 0.5, 0.5, 0.2181], ["Si", 0.6667, 0.8333, 0.2181], ["Si", 0.5, 1.0, 0.2181], ["Si", 0.6667, 0.3333, 0.2181], ["Si", 0.8333, 0.6667, 0.2181], ["Si", 0.8333, 0.1667, 0.2181], ["C", 0.1667, 0.6667, 0.2318], ["C", 0.3333, 0.0, 0.2318], ["C", 0.1667, 0.1667, 0.2318], ["C", 0.3333, 0.5, 0.2318], ["C", 0.5, 0.8333, 0.2318], ["C", 0.5, 0.3333, 0.2318], ["C", 0.6667, 0.6667, 0.2318], ["C", 0.8333, 0.0, 0.2318], ["C", 0.6667, 0.1667, 0.2318], ["C", 0.8333, 0.5, 0.2318], ["C", 0.0, 0.8333, 0.2318], ["C", 0.0, 0.3333, 0.2318], ["H", 0.1667, 0.6667, 0.2549], ["H", 0.3333, 0.0, 0.2549], ["H", 0.1667, 0.1667, 0.2549], ["H", 0.3333, 0.5, 0.2549], ["H", 0.5, 0.8333, 0.2549], ["H", 0.5, 0.3333, 0.2549], ["H", 0.6667, 0.6667, 0.2549], ["H", 0.8333, 0.0, 0.2549], ["H", 0.6667, 0.1667, 0.2549], ["H", 0.8333, 0.5, 0.2549], ["H", 0.0, 0.8333, 0.2549], ["H", 0.0, 0.3333, 0.2549], ["O", 0.9904, 0.0611, 0.7851], ["N", 0.7464, 0.1466, 0.8603], ["Ga", 0.6639, 0.1956, 0.8269], ["Ga", 0.9028, 0.3127, 0.7651], ["Mg", 0.4581, 0.6376, 0.8741], ["Mg", 0.6556, 0.6841, 0.6542], ["Mg", 0.309, 0.8769, 0.7569], ["O", 0.2757, 0.2724, 0.7475], ["Ga", 0.6289, 0.5726, 0.7709], ["O", 0.0575, 0.2048, 0.8411], ["Mg", 0.1328, 0.5714, 0.8796], ["Ga", 0.6733, 0.1541, 0.9425], ["O", 0.1791, 0.9855, 0.9131], ["O", 0.3668, 0.7723, 0.7847], ["O", 0.6827, 0.3488, 0.6301], ["N", 0.4598, 0.5769, 0.7473], ["O", 0.6319, 0.3201, 0.852], ["N", 0.6539, 0.9985, 0.6841], ["O", 0.8274, 0.3648, 0.6901], ["Mg", 0.6324, 0.0921, 0.7216], ["Ga", 0.6472, 0.7947, 0.8191], ["O", 0.3371, 0.1711, 0.9637], ["Ga", 0.4457, 0.2419, 0.7532], ["O", 0.4745, 0.8852, 0.7334], ["Ga", 0.264, 0.4361, 0.7606], ["O", 0.5577, 0.2248, 0.7249], ["O", 0.075, 0.3724, 0.7401], ["Mg", 0.7546, 0.9744, 0.8796], ["O", 0.3298, 0.3381, 0.9188], ["O", 0.3188, 0.8223, 0.6832], ["O", 0.8419, 0.1749, 0.9644], ["O", 0.6628, 0.8313, 0.965], ["Ga", 0.4898, 0.8229, 0.6955], ["Ga", 0.1654, 0.8663, 0.8499], ["O", 0.6866, 0.9881, 0.9205], ["O", 0.488, 0.485, 0.9649], ["O", 0.7881, 0.5772, 0.8235], ["O", 0.9779, 0.4614, 0.8526], ["N", 0.8236, 0.7028, 0.7562], ["O", 0.8343, 0.6439, 0.9638], ["O", 0.569, 0.6058, 0.808], ["O", 0.4941, 0.9914, 0.6284], ["N", 0.8333, 0.8283, 0.9092], ["N", 0.1558, 0.9886, 0.8246], ["Ga", 0.4809, 0.5197, 0.7071], ["Ga", 0.9003, 0.4956, 0.8192], ["N", 0.1516, 0.8386, 0.6302], ["Mg", 0.5014, 0.3259, 0.9398], ["Ga", 0.9835, 0.3477, 0.7018], ["O", 0.3847, 0.3068, 0.8263], ["O", 0.0098, 0.6409, 0.9163], ["Ga", 0.9576, 0.6389, 0.7585], ["O", 0.7282, 0.8636, 0.727], ["Ga", 0.3139, 0.8505, 0.6443], ["Ga", 0.0081, 0.1639, 0.6466], ["Ga", 0.6939, 0.2607, 0.8857], ["O", 0.5354, 0.158, 0.9139], ["Ga", 0.8266, 0.9926, 0.6951], ["Mg", 0.1714, 0.1405, 0.9385], ["O", 0.8248, 0.321, 0.919], ["Ga", 0.5071, 0.7689, 0.7597], ["O", 0.6584, 0.8436, 0.6287], ["Ga", 0.8228, 0.9386, 0.94], ["O", 0.2379, 0.7325, 0.84], ["O", 0.9904, 0.0085, 0.9633], ["O", 0.0017, 0.5006, 0.6291], ["O", 0.6666, 0.3165, 0.9645], ["Ga", 0.3478, 0.3441, 0.6481], ["Ga", 0.5086, 0.8266, 0.939], ["Ga", 0.7178, 0.4059, 0.7158], ["Ga", 0.1636, 0.508, 0.6462], ["O", 0.8565, 0.4434, 0.7465], ["O", 0.8409, 0.8349, 0.6797], ["Ga", 0.7957, 0.7269, 0.7157], ["N", 0.3094, 0.0626, 0.7703], ["O", 0.671, 0.8816, 0.7835], ["Ga", 0.929, 0.273, 0.8414], ["Ga", 0.8391, 0.9835, 0.7575], ["O", 0.5003, 0.5089, 0.6301], ["Ga", 0.2487, 0.375, 0.8301], ["O", 0.1668, 0.4887, 0.9192], ["O", 0.48, 0.0546, 0.8166], ["O", 0.3456, 0.6612, 0.9644], ["N", 0.6652, 0.5369, 0.7005], ["O", 0.8007, 0.1353, 0.7465], ["Mg", 0.1562, 0.2133, 0.7106], ["Ga", 0.2146, 0.6258, 0.8043], ["Ga", 0.3524, 0.9854, 0.9091], ["O", 0.1663, 0.3411, 0.9648], ["Ga", 0.6657, 0.0128, 0.645], ["Mg", 0.1764, 0.6722, 0.9419], ["N", 0.1724, 0.3439, 0.6321], ["Ga", 0.3395, 0.1193, 0.8111], ["O", 0.8343, 0.1613, 0.6283], ["N", 0.9959, 0.9979, 0.6315], ["N", 0.2008, 0.4471, 0.7977], ["O", 0.5477, 0.8253, 0.85], ["O", 0.0287, 0.1957, 0.9138], ["O", 0.3335, 0.3509, 0.6878], ["Ga", 0.002, 0.3256, 0.9395], ["Ga", 0.3458, 0.4972, 0.9425], ["Ga", 0.0088, 0.0282, 0.8239], ["O", 0.8281, 0.8884, 0.8395], ["O", 0.0209, 0.0234, 0.7307], ["O", 0.994, 0.4841, 0.9639], ["O", 0.3193, 0.6767, 0.6292], ["N", 0.984, 0.1823, 0.6862], ["O", 0.4971, 0.6663, 0.6828], ["Ga", 0.1302, 0.6932, 0.6976], ["O", 0.1305, 0.733, 0.7364], ["Ga", 0.9881, 0.832, 0.6505], ["O", 0.3474, 0.9679, 0.8687], ["Ga", 0.1402, 0.0693, 0.7618], ["Mg", 0.8379, 0.4921, 0.6546], ["Ga", 0.6671, 0.6339, 0.908], ["Ga", 0.1919, 0.3423, 0.8945], ["Ga", 0.004, 0.8115, 0.9103], ["O", 0.9794, 0.6905, 0.6793], ["O", 0.3539, 0.816, 0.9168], ["O", 0.8243, 0.6689, 0.6303], ["N", 0.261, 0.4739, 0.8644], ["Ga", 0.8194, 0.7104, 0.8532], ["O", 0.5735, 0.3822, 0.7769], ["N", 0.8413, 0.3017, 0.8049], ["O", 0.1736, 0.8227, 0.9643], ["Ga", 0.8429, 0.5062, 0.9391], ["O", 0.1354, 0.5235, 0.6853], ["O", 0.9956, 0.7622, 0.869], ["O", 0.0423, 0.624, 0.7935], ["Ga", 0.4289, 0.8986, 0.8421], ["O", 0.5232, 0.9945, 0.9641], ["O", 0.3387, 0.1872, 0.6302], ["N", 0.6284, 0.6054, 0.8667], ["O", 0.678, 0.4728, 0.9175], ["Ga", 0.5788, 0.4587, 0.8369], ["O", 0.4983, 0.6564, 0.9176]]}, "definitions": "The barrier for holes is the channel's valence edge less the insulator's, and that for electrons is the insulator's conduction edge less the channel's. By our own rule, the glass's valence edge passes over one filled level for every 20 anions, which in oxides usually puts it 0.2 to 0.7 eV under the highest, and with nitrogen can put it further. Its conduction edge passes over up to as many empty levels that are spread over fewer than ten atoms.", "run_times": ["r²SCAN and HSE06 on the channel's crystal (8 atoms): 8 s on 16 vCPUs (Intel Xeon).", "melt, quench and vibrations of the glass with PET-MAD, 6 runs (125 atoms): 1,481 to 2,695 s each on 4 vCPUs (AMD EPYC, Intel Xeon).", "r²SCAN relaxation of the glass in the DFT code, 6 runs (125 atoms): 164 to 1,038 s each on 16 vCPUs (AMD EPYC, Intel Xeon).", "levels of the glass in the DFT code, once with HSE06 and twice with dielectric-dependent PBE0, 6 runs (125 atoms): 477 to 850 s each on 16 vCPUs (AMD EPYC, Intel Xeon).", "melt and quench of the insulator on the channel with PET-MAD, 10 runs (304 atoms): 759 to 2,053 s each on 16 vCPUs (AMD EPYC, Intel Xeon).", "r²SCAN relaxation of the stack in the DFT code, 10 runs (400 atoms): 301 to 910 s each on 16 vCPUs (AMD EPYC, Intel Xeon)."]}